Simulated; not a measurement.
{"formula": "Ge", "space_group": "Fd-3m", "property": "the elastic constants, and the bulk, shear and Young's moduli", "method": {"name": "small strains, starting from the crystal as relaxed in r²SCAN+D4", "program": "our DFT code", "run_in": "r²SCAN+D4", "as_run": ["Our DFT code strained the relaxed crystal, in r²SCAN+D4."], "in_general": "The cell is strained slightly along each independent direction, its atoms are relaxed, and the elastic constants are read from the stresses, in the ground state's own method and magnetic order. The moduli are Hill's means for a dense polycrystal at 0 K. They say how a perfect crystal gives at first, and nothing of when it yields or breaks. Our DFT code, VASP or ABINIT gives the forces and stresses, and our own scripts fit the constants to them. Outside our DFT code they also relax the atoms, and they correct VASP's stress for its cutoff."}, "notes": ["Our DFT code strained the relaxed crystal, in r²SCAN+D4."], "structure": {"origin_choice": 2, "cell": {"a": 5.654}, "sites": [["Ge", "8a", 0.125, 0.125, 0.125]], "relaxed_in": "r²SCAN+D4", "starting_structure": "a measured one from the Crystallography Open Database"}, "values": {"bulk_modulus_in_GPa": 73, "shear_modulus_in_GPa": 56, "Young's_modulus_in_GPa": 134}, "notes_on_the_results": {"notes": ["Elastic constants in GPa (atoms relaxed under strains of about 1%): C₁₁ = 129, C₁₂ = 45.8, C₄₄ = 68.2.", "A polycrystal, by Hill's mean: bulk modulus 73.4 GPa, shear modulus 55.9 GPa, Young's modulus 134 GPa, Poisson's ratio 0.20.", "A scan of these strained cells with the program dftd4 found no sharp step in D4."]}, "run_times": {"this_calculation": ["Our DFT code, r²SCAN+D4 relaxation in a fixed cell for the elastic constants, 2 runs (2 atoms, 21×21×21 k-mesh, 2 steps): 14 to 47 s each on 16 vCPUs (Intel Xeon).", "Our DFT code, r²SCAN+D4 relaxation in a fixed cell for the elastic constants (2 atoms, 21×21×21 k-mesh, 1 step): 7 s on 4 vCPUs (Intel Xeon).", "dftd4, D4 dispersion coefficients under strain (2 atoms): 1 s on 4 vCPUs (Intel Xeon).", "Together these used 17 vCPU-minutes."]}}